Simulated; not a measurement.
{"formula": "NbIrS4", "space_group": "Pmn2_1", "property": "one free layer's structure and bands, and the energy to peel it off the crystal", "method": {"name": "r²SCAN+rVV10, with HSE06 for the gap that is marked so", "program": "dft", "known_error": "In our tests its exfoliation energies lay within the wide scatter of measurements for three crystals and 35% under the one measurement for a fourth, the gaps of 11 monolayers were on average a fifth narrower than tunnelling spectra give on a substrate (which itself narrows them), and the ionisation energies of three dichalcogenides were within 0.15 eV of the usual values on a substrate, so that with the narrow gaps their affinities came out 0.4 to 0.6 eV too large, while wide-gap BN's ionisation energy was 1.5 eV too small. Those tests were all without HSE06."}, "notes": ["The layer's other figures leave out spin–orbit coupling.", "The shortest contact between the crystal's layers is S–S.", "The layer was relaxed with about 14 Å of vacuum between its images, keeping its symmetry, and wasn't tested for distortions or unstable vibrations. Its cell is converged to about 0.3% by its stress, with any steps made between relaxations in fixed cells.", "The space group and the ground state are the bulk crystal's, as are the sizes of the errors in the later notes, though their warnings about the method hold for the layer too."], "caution": "Some of these results are doubtful; see the notes after them.", "structure": {"free_layer": {"layer_group_in_its_standard_setting": "p2_1/m11", "cell": {"a": 3.474, "b": 11.287, "gamma": 90.0}, "columns": ["element", "x", "y", "height_Å"], "atoms": [["Ir", 0.75, 0.3616, -0.024], ["Ir", 0.25, 0.6384, 0.024], ["Nb", 0.75, 0.846, -0.046], ["Nb", 0.25, 0.154, 0.046], ["S", 0.25, 0.7894, -1.649], ["S", 0.25, 0.3047, -1.563], ["S", 0.75, 0.0479, -1.3], ["S", 0.75, 0.5452, -1.216], ["S", 0.25, 0.4548, 1.216], ["S", 0.25, 0.9521, 1.3], ["S", 0.75, 0.6954, 1.563], ["S", 0.75, 0.2106, 1.649]], "relaxed_in": "r²SCAN+rVV10"}, "bulk_crystal": {"cell": {"a": 3.474, "b": 11.287, "c": 11.796}, "sites": [["Ir", "2a", 0, 0.0348, 0], ["Ir", "2a", 0, 0.2421, 0.496], ["Nb", "2a", 0, 0.5507, 1.0029], ["Nb", "2a", 0, 0.7575, 0.4954], ["S", "2a", 0, 0.0583, 0.3949], ["S", "2a", 0, 0.1867, 0.8596], ["S", "2a", 0, 0.3487, 0.1102], ["S", "2a", 0, 0.3921, 0.6385], ["S", "2a", 0, 0.5555, 0.3895], ["S", "2a", 0, 0.7003, 0.8656], ["S", "2a", 0, 0.8513, 0.1004], ["S", "2a", 0, 0.9093, 0.6308]], "relaxed_in": "r²SCAN+rVV10", "starting_structure": "a guess, made by putting other elements into another crystal's structure, and relaxing or resizing it with learned potentials"}}, "values": {"exfoliation_energy_meV_per_Å2": 21.8, "exfoliation_energy_meV_per_atom": 71, "layer_band_gap_eV": 0.56, "layer_gap_is_direct": true, "layer_valence_top_at": "Γ", "layer_conduction_bottom_at": "Γ", "layer_band_gap_hse06_eV": 1.05, "layer_band_gap_with_spin_orbit_eV": 0.56, "layer_ionisation_energy_eV": 6.13, "layer_electron_affinity_eV": 5.57, "layer_magnetic_order": "none", "layer_thickness_between_outermost_nuclei_Å": 3.3, "layer_strain_when_freed_percent": 0.0, "layer_spacing_in_the_crystal_Å": 5.9, "shortest_contact_between_layers_Å": 3.48}, "ground_state": {"method": "r²SCAN+rVV10", "program": "dft", "energy_above_hull_meV_per_atom": 0, "magnetic_order": "none"}, "notes_on_the_results": {"notes": ["Where the edges lie is less sure than the gap, since other valleys may come close.", "In HSE06, by the DFT code, at the same positions and without spin–orbit coupling, the layer's gap is 1.05 eV, direct or nearly so. The crystal's gap in HSE06 is 0.87 eV.", "In the DFT code's r²SCAN+rVV10, the layer's gap is 0.56 eV with spin–orbit coupling and 0.56 eV without.", "The remaining notes are on the crystal's structure and ground state.", "Learned potentials relaxed some other structures of this formula and put them higher, and DFT didn't calculate them, so one may still be lower.", "In r²SCAN+rVV10, a gap as narrow as this crystal's is often half the real one, or less."]}, "run_times": {"this_property": ["r²SCAN+rVV10 single point, 8 runs (24 atoms, 108 k-points): 19 to 34 s each on 16 vCPUs (AMD EPYC), summing to 3.8 min.", "r²SCAN+rVV10 single point, 3 runs (12 atoms, cell with vacuum): from 17 s to 31 s (both of those: 27 k-points) on 4 vCPUs (AMD EPYC), summing to 66 s.", "r²SCAN+rVV10 relaxation in a fixed cell, 3 runs (12 atoms, 27 k-points, cell with vacuum): from 14 s (6 steps) to 16 s (7 steps) on 16 vCPUs (AMD EPYC), summing to 45 s.", "r²SCAN+rVV10 single point with band energies, 4 runs (12 atoms, 27 k-points, cell with vacuum): from 12 s (bands at 26 k-points) to 14 s (bands at 81 k-points) on 16 vCPUs (AMD EPYC), summing to 52 s.", "HSE06 single point with band energies, 2 runs (bands at 2 k-points): 17 s (12 atoms, 10 k-points, cell with vacuum) and 74 s (24 atoms, 32 k-points) on 32 vCPUs (AMD EPYC).", "HSE06 single point, 2 runs: 53 s (12 atoms, 10 k-points, cell with vacuum) and 2.3 min (24 atoms, 32 k-points) on 32 vCPUs (AMD EPYC).", "r²SCAN+rVV10+SOC single point with band energies (12 atoms, 20 k-points, bands at 12 k-points, cell with vacuum): 29 s on 16 vCPUs (AMD EPYC).", "Together these used 4.1 vCPU-hours."]}}